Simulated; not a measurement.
{"formula": "Sc6Ge5", "space_group": "Ibam", "property": "optical response and colour of a metal", "method": {"name": "r²SCAN", "program": "dft", "known_error": "In our tests on 21 metals, its reflectance near 633 nm missed the measured one by 4 percentage points in the median, but by 19 to 28 in copper, TiN and AuAl₂, and in an earlier test by 38 in VN."}, "notes": ["The spectrum is that of independent particles, without local fields or spin–orbit coupling. The free electrons' damping isn't calculated, but taken as 0.1 eV. The transitions between bands are smeared by 0.1 eV, and their lifetimes, which would smooth peaks and dips, are left out.", "A reflectance is a flat surface's at normal incidence, and the colour is that of its mirror reflection in daylight. They and ε are means over polarisations. The film is free-standing and has that mean ε, and the sunlight is AM1.5G. The sphere is far smaller than the wavelength, and a value for a range is a mean over photon energy.", "The lowest plasmon is taken as the first energy at which ε₁ rises through zero with an ε₂ under 2, or under 5 if that zero is sharp. The strongest peak of energy loss can lie far higher. Over 8 eV ε₁ often grazes zero, so the plasmon can be many eV wide, and another zero could have counted. Its energy hasn't been tested against measurement."], "structure": {"cell": {"a": 8.247, "b": 17.974, "c": 5.853}, "sites": [["Sc", "8g", 0, 0.3037, 0.25], ["Sc", "8j", 0.1164, 0.139, 0], ["Sc", "8j", 0.2318, 0.4434, 0], ["Ge", "4a", 0, 0, 0.25], ["Ge", "8j", 0.0949, 0.5777, 0], ["Ge", "8j", 0.1939, 0.7959, 0]], "relaxed_in": "r²SCAN", "starting_structure": "a guess, made by putting other elements into another crystal's structure, and relaxing or resizing it with learned potentials"}, "values": {"unscreened_plasma_energy_of_free_electrons_eV": 1.77, "least_unscreened_plasma_energy_over_polarisations_eV": 1.44, "polarisation_of_plasmon_and_onset": "along c", "lowest_plasmon_eV": 16.18, "interband_onset_eV": null, "reflectance_percent": {"450 nm": 48, "550 nm": 49, "633 nm": 52, "650 nm": 51}, "permittivity_at_633_nm": {"ε1": 5.1, "ε2": 22}, "interband_ε2": {"0.5 eV": 33, "0.75 eV": 29, "1 eV": 32, "1.25 eV": 26, "1.5 eV": 22, "2 eV": 22, "3 eV": 13, "5 eV": 10}, "colour_CIELAB": {"L*": 76, "a*": 2, "b*": 2, "C*": 3}, "sunlight_absorbed_by_an_opaque_piece_percent": 48, "daylight_through_a_10_nm_film_percent": 24, "width_of_hyperbolic_range_eV": 0.0, "absorption_of_a_small_sphere_in_water_um2_per_um3": {"400 to 700 nm": 15, "700 to 1350 nm": 4.9}, "mean_interband_ε2_from_800_to_2500_nm": 28}, "ground_state": {"method": "r²SCAN", "program": "dft", "energy_above_hull_meV_per_atom": 34, "magnetic_order": "none"}, "notes_on_the_results": {"notes": ["The free electrons' plasma energy is 1.77 eV (1.8 along a, 1.4 along b and 2.0 along c). The plasmon is given for light polarised along c, where the crystal conducts best. That polarisation's ε₁ first rises through zero at 0.52 eV, but with an ε₂ of 37 that is too damped to count as a plasmon. The lowest zero that is sharp, or has little loss, is the plasmon at 16.18 eV.", "For light polarised along c, the ε₂ of the transitions between bands is already over 1 at 0.3 eV, the lowest energy that is looked at, so no onset is given. A clear window, in which it stays under 1 just above the plasmon, is looked for only where the plasmon lies under 5 eV.", "At 633 nm, depending on the polarisation, it reflects 48% along a, 54% along b and 53% along c, a contrast of 6 points.", "The absorption of a small sphere of it in water has no strong, clear peak between 0.5 and 5 eV, but rises to 50 μm² per μm³ by 5 eV. The sphere's plasmon needs ε₁ near −3.5 and a small ε₂.", "From 2.48 eV to 3.39 eV, ε₁ is negative for one polarisation and positive for another, and that is the widest of several such stretches. But to count as hyperbolic it has to be larger in size than ε₂ in both, and no such range is 0.05 eV wide. Within that stretch it comes nearest at 3.12 eV, where ε is 2.6 + 11i along a, −0.42 + 13i along b and −2.0 + 12i along c."]}, "run_times": {"this_property": ["r²SCAN single point with independent-particle optics (22 atoms, 144 k-points, 185 empty bands): 2.2 h on 16 vCPUs (AMD EPYC)."]}}